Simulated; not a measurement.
{"series": "A vacancy of N, in a stack of orthorhombic Hf₀.₅Zr₀.₅O₂ between TiN(111) electrodes, by its depth", "what_changes": "its depth", "about": "These values are gathered from the members' own records, and the series may have further members that aren't given here. A pair of members is compared in the methods that have both. The methods disagree on it if two put it in opposite orders, each by more than any stated margin, and it's otherwise too close to tell if one is within that margin. Signs are counted likewise. A percentage is null where the mean size is within the margin. Agreement between methods doesn't show that they're right.", "quantities": [{"quantity": "the formation energy at the electrode's Fermi level, with atoms from their elements, in eV", "methods_and_checks": ["Plane-wave PAW DFT, with waves that fade out about a cutoff of 510 eV and end at 561, a shifted 2×2×1 k-mesh and 0.2 eV of Gaussian smearing, extrapolated to none. The meta-GGA r²SCAN relaxed all the atoms, and so did the screened hybrid HSE06 for a defect that was put over 3.5 Å into the oxide. The other values, with the meta-GGA LAK's and the GGA PBEsol's, are single points on r²SCAN's structures. Each functional's last run had a search for lower electronic states, and a free spin unless a note says otherwise. A hybrid gives the oxide the widest gap of these, and is the least suited to the metal. Against 10 measured barriers for electrons, in stacks with stoichiometric interfaces, HSE06 was 1.34 eV off on average (42% of their size), mostly too low. That failed our check, as it did no better between like cases than predicting no change. Against 8 measured barriers for electrons, in stacks with oxidised interfaces, HSE06 was 0.80 eV off on average (25% of their size), mostly too low. That failed our check, as it did no better between like cases than predicting no change. A defect's shift of the barrier had the measured sign in 9 of 9 cases in HSE06, as a median over sites, though 7 of those medians were under 0.1 eV. No formation energy or size of a shift was checked. The cell is neutral, so any charge on the defect comes from the electrodes, whose Fermi level sets it. Every value is for this cell's 6.3 × 10¹³ defects per cm², with no correction to a lone defect. Inside the oxide that density favours smaller charges, lowers a positive defect's levels and raises a negative one's. No value has vibrations or temperature."], "members": [{"member": "3.5 Å inside the electrode from interface 1, where N65 had six Ti", "note": "In HSE06, LAK, r²SCAN and PBEsol the oxide's inner atoms hold a little charge at the Fermi level, in the tails of the electrode's states or in states of their own. With a free spin HSE06 makes a false magnet of this electrode (0.10 μB on its average atom), so its values here have no spin.", "HSE06": 2.78, "LAK": 2.94, "r²SCAN": 3.08, "PBEsol": 2.88}, {"member": "1.2 Å inside the electrode from interface 1, where N116 had six Ti", "note": "In HSE06, LAK, r²SCAN and PBEsol the oxide's inner atoms hold a little charge at the Fermi level, in the tails of the electrode's states or in states of their own. With a free spin HSE06 makes a false magnet of this electrode (0.10 μB on its average atom), so its values here have no spin. In LAK the spins of far atoms differ from the clean stack's, which adds noise to that energy.", "HSE06": 3.07, "LAK": 3.08, "r²SCAN": 3.36, "PBEsol": 3.31}], "agreement": {"margin": 0.05, "all methods": {"on_each_member's_sign": {"agree": 2, "disagree": 0}, "on_each_pair's_order": {"agree": 1, "disagree": 0}}, "LAK against HSE06": {"on_each_member's_sign": {"agree": 2, "disagree": 0}, "on_each_pair's_order": {"agree": 1, "disagree": 0}, "mean_difference": 0.085, "mean_absolute_difference_as_percent_of_the_mean_size": 2.9, "mean_absolute_difference_in_changes_between_members_as_percent_of_their_mean_size": 51.7}, "r²SCAN against HSE06": {"on_each_member's_sign": {"agree": 2, "disagree": 0}, "on_each_pair's_order": {"agree": 1, "disagree": 0}, "mean_difference": 0.295, "mean_absolute_difference_as_percent_of_the_mean_size": 10.1, "mean_absolute_difference_in_changes_between_members_as_percent_of_their_mean_size": 3.4}, "PBEsol against HSE06": {"on_each_member's_sign": {"agree": 2, "disagree": 0}, "on_each_pair's_order": {"agree": 1, "disagree": 0}, "mean_difference": 0.17, "mean_absolute_difference_as_percent_of_the_mean_size": 5.8, "mean_absolute_difference_in_changes_between_members_as_percent_of_their_mean_size": 48.3}}}, {"quantity": "the shift of the electron barrier at the nearer interface, in eV", "methods_and_checks": ["Plane-wave PAW DFT, with waves that fade out about a cutoff of 510 eV and end at 561, a shifted 2×2×1 k-mesh and 0.2 eV of Gaussian smearing, extrapolated to none. The meta-GGA r²SCAN relaxed all the atoms, and so did the screened hybrid HSE06 for a defect that was put over 3.5 Å into the oxide. The other values, with the meta-GGA LAK's and the GGA PBEsol's, are single points on r²SCAN's structures. Each functional's last run had a search for lower electronic states, and a free spin unless a note says otherwise. A hybrid gives the oxide the widest gap of these, and is the least suited to the metal. Against 10 measured barriers for electrons, in stacks with stoichiometric interfaces, HSE06 was 1.34 eV off on average (42% of their size), mostly too low. That failed our check, as it did no better between like cases than predicting no change. Against 8 measured barriers for electrons, in stacks with oxidised interfaces, HSE06 was 0.80 eV off on average (25% of their size), mostly too low. That failed our check, as it did no better between like cases than predicting no change. A defect's shift of the barrier had the measured sign in 9 of 9 cases in HSE06, as a median over sites, though 7 of those medians were under 0.1 eV. No formation energy or size of a shift was checked. The cell is neutral, so any charge on the defect comes from the electrodes, whose Fermi level sets it. Every value is for this cell's 6.3 × 10¹³ defects per cm², with no correction to a lone defect. Inside the oxide that density favours smaller charges, lowers a positive defect's levels and raises a negative one's. No value has vibrations or temperature."], "members": [{"member": "3.5 Å inside the electrode from interface 1, where N65 had six Ti", "note": "In HSE06, LAK, r²SCAN and PBEsol the oxide's inner atoms hold a little charge at the Fermi level, in the tails of the electrode's states or in states of their own. With a free spin HSE06 makes a false magnet of this electrode (0.10 μB on its average atom), so its values here have no spin.", "HSE06": 0.03, "LAK": 0.03, "r²SCAN": 0.02, "PBEsol": 0.02}, {"member": "1.2 Å inside the electrode from interface 1, where N116 had six Ti", "note": "In HSE06, LAK, r²SCAN and PBEsol the oxide's inner atoms hold a little charge at the Fermi level, in the tails of the electrode's states or in states of their own. With a free spin HSE06 makes a false magnet of this electrode (0.10 μB on its average atom), so its values here have no spin. In LAK the spins of far atoms differ from the clean stack's, which adds noise to that energy.", "HSE06": 0.01, "LAK": 0.0, "r²SCAN": 0.0, "PBEsol": 0.0}], "agreement": {"margin": 0.02, "all methods": {"on_each_member's_sign": {"agree": 0, "disagree": 0, "too_close_to_tell": 2}, "on_each_pair's_order": {"agree": 0, "disagree": 0, "too_close_to_tell": 1}}, "LAK against HSE06": {"on_each_member's_sign": {"agree": 1, "disagree": 0, "too_close_to_tell": 1}, "on_each_pair's_order": {"agree": 0, "disagree": 0, "too_close_to_tell": 1}, "mean_difference": -0.005, "mean_absolute_difference_as_percent_of_the_mean_size": null, "mean_absolute_difference_in_changes_between_members_as_percent_of_their_mean_size": null}, "r²SCAN against HSE06": {"on_each_member's_sign": {"agree": 0, "disagree": 0, "too_close_to_tell": 2}, "on_each_pair's_order": {"agree": 0, "disagree": 0, "too_close_to_tell": 1}, "mean_difference": -0.01, "mean_absolute_difference_as_percent_of_the_mean_size": null, "mean_absolute_difference_in_changes_between_members_as_percent_of_their_mean_size": null}, "PBEsol against HSE06": {"on_each_member's_sign": {"agree": 0, "disagree": 0, "too_close_to_tell": 2}, "on_each_pair's_order": {"agree": 0, "disagree": 0, "too_close_to_tell": 1}, "mean_difference": -0.01, "mean_absolute_difference_as_percent_of_the_mean_size": null, "mean_absolute_difference_in_changes_between_members_as_percent_of_their_mean_size": null}}}]}